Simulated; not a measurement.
{"formula": "Li2MgPb", "space_group": "Fm-3m", "property": "relaxed structure and formation energy", "method": {"name": "r²SCAN", "program": "our DFT code", "known_error": "On alloys and other crystals with few anions or none in our tests, it missed measured formation enthalpies by 0.05 eV per atom and volumes by 1.5% on average. Its competing phases and elements may have used one too. Put on one zero, their energies agreed within 0.13 meV per atom in nine of ten, but about one magnetic run in fifty ended in another state."}, "notes": ["A learned potential took the relaxation's first steps, and DFT finished it. No distortion of lower symmetry was looked for, except any that an order of spins or orbitals brings, so the crystal may be unstable against one.", "The values with spin–orbit coupling rest on a further run, with no atom moved. All the others leave it out. In our tests on six compounds, our DFT code and VASP differed by 0.01 eV per atom on average in the coupling's effect on the formation energy.", "The hull is built from a list of measured and predicted phases of these elements, in the same method. Most of those were relaxed by a learned potential and then loosely by DFT, which in a few left the potential's cell as it was.", "Without spin–orbit coupling, which lowers free atoms of Tl, Pb, Bi and Po, the cohesive energy is too high.", "The states at the Fermi level are averaged over about 0.1 eV.", "The formation energy is relative to bcc Li, hcp Mg and fcc Pb.", "A real form can lie above another if it is made at high pressure or temperature. DFT can also misrank two forms, as r²SCAN puts rutile above anatase, and hcp Co above bcc."], "values": {"formation_energy_eV_per_atom": -0.309, "energy_above_hull_meV_per_atom": 34, "cohesive_energy_eV_per_atom": 2.23, "band_gap_eV": 0.0, "states_at_fermi_level_per_eV_per_atom": 0.22, "unenhanced_sommerfeld_coefficient_mJ_per_K2_per_mol_of_atoms": 0.51, "density_g_per_cm3": 5.26, "volume_Å3_per_atom": 19.36, "magnetic_order": "none", "formation_energy_with_spin_orbit_eV_per_atom": -0.321, "band_gap_with_spin_orbit_eV": 0.0, "states_at_fermi_level_with_spin_orbit_per_eV_per_atom": 0.22, "dimensions_of_bonding": 3, "is_polar": false, "nearest_neighbours_Å": {"Li–Mg": 2.93, "Li–Pb": 2.93}, "neighbours": {"Li": "4 Pb at 2.93 Å, 4 Mg at 2.93 Å and 6 Li at 3.38 Å", "Mg": "8 Li at 2.93 Å and 6 Pb at 3.38 Å", "Pb": "8 Li at 2.93 Å and 6 Mg at 3.38 Å"}, "lowest_mixture_of_other_formulas": [{"formula": "Li6MgPb2", "space_group": "P3m1", "share_of_atoms": 0.75, "formation_energy_eV_per_atom": -0.359, "structure_is_from": "our own calculations"}, {"formula": "Mg2Pb", "space_group": "Fm-3m", "share_of_atoms": 0.25, "formation_energy_eV_per_atom": -0.173, "structure_is_from": "the Materials Project"}], "energy_above_that_mixture_meV_per_atom": 4}, "measured": ["Measured at an unlisted temperature: a = 6.781 Å (Izvestiya Akademii Nauk SSSR, Metally, page 215, 1979; COD 1522014). The relaxed volume is 0.7% smaller.", "Measured: volume 19.49 Å³/atom (diffraction)."], "structure": {"cell": {"a": 6.766}, "sites": [["Li", "8c", 0.25, 0.25, 0.25], ["Mg", "4a", 0, 0, 0], ["Pb", "4b", 0.5, 0.5, 0.5]], "relaxed_in": "r²SCAN", "before_relaxation": {"source": "a measured one from the Crystallography Open Database", "space_group": "Fm-3m", "cell": {"a": 6.781}, "sites": [["Li", "8c", 0.25, 0.25, 0.25], ["Mg", "4a", 0, 0, 0], ["Pb", "4b", 0.5, 0.5, 0.5]]}}, "notes_on_the_results": {"notes": ["The crystal lies 34 meV per atom above another structure of this formula, one built by analogy with a form of Li₂MgSi, in space group P-43m. That structure has a formation energy of −0.344 eV per atom and 19.9 Å³ per atom, and is listed with 16 atoms in its primitive cell. On its own mesh of k-points, that structure's gap is zero in r²SCAN.", "The relaxed crystal is itself among the listed phases, one from the Materials Project, and the Materials Project or the COD lists a sample in its space group.", "No moments survive from a start with parallel spins."]}, "run_times": {"relaxation_and_ground_state": ["Our DFT code, r²SCAN single point, 3 runs (4 atoms): from 5 s (432 k-points, spin-polarised, light settings) to 6 s (5×5×5 k-mesh, spin-polarised) on 4 vCPUs (AMD EPYC), summing to 16 s.", "Our DFT code, r²SCAN relaxation, 2 runs (4 atoms, 4 steps): 7 s (8×8×8 k-mesh) and 11 s (14×14×14 k-mesh) on 4 vCPUs (AMD EPYC).", "Our DFT code, r²SCAN single point with band energies (4 atoms, 8×8×8 k-mesh, bands at 108 k-points): 5 s on 4 vCPUs (AMD EPYC).", "Our DFT code, r²SCAN single point with density of states (4 atoms, 12×12×12 k-mesh): 6 s on 4 vCPUs (AMD EPYC).", "Our DFT code, r²SCAN+SOC single point with density of states (4 atoms, 12×12×12 k-mesh): 5 s on 16 vCPUs (AMD EPYC).", "Together these used 4.3 vCPU-minutes."]}}